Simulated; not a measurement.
{"stack_from_the_bottom_up": "Ir(111) | NbSi2(0001)", "subject": "The electrical resistance and the adhesion of a clean, sharp join of two conductors, as at the floor of a via in a chip's wiring.", "series": ["Sharp joins with Ir(111) (what changes is the other conductor, and with it the match of the lattices)", "Sharp joins with NbSi2(0001) (what changes is the other conductor, and with it the match of the lattices)"], "method": {"structure": "Plane-wave PAW r²SCAN in our DFT code, at 0 K, with a smooth cutoff centred on 570 eV and no spin–orbit coupling. The slab has 30 atoms and 20 Å², with vacuum beyond it and a dipole correction. Its crystals share one plane lattice, at which each bulk was relaxed along the normal. Each lead's outer planes keep that bulk's spacing, and the upper ones move as one block. The rest was relaxed with 36 k-points in the plane and 0.2 eV of Gaussian smearing, without spin.", "search": "The learned potentials PET-MAD-XS and PET-MAD proposed forms, in 405 relaxations and short anneals. Those varied each crystal's translation and twin, and the number of each lead's atoms at its face (by whole formula units), which come from or go to its bulk. 2 of 2 independent searches ended within 0.01 J/m² of PET-MAD's lowest. r²SCAN relaxed 4 forms, and the lowest that kept both leads' crystals whole is given, whose start PET-MAD had put 0.12 J/m² over its own. The faces, their terminations and orientation, and the repeat were chosen, and not searched. The interfaces were kept sharp, so mixing and reaction weren't tried.", "resistance": "Landauer transmission at zero bias between two semi-infinite perfect crystals, from plane-wave PAW DFT in our DFT code, in r²SCAN, PBEsol, LAK (the meta-GGA of Lebeda, Aschebrock and Kümmel) and PBEsol+SOC (with spin–orbit coupling), all on one structure. The junction's potential comes from a slab of 72 atoms, with about 15 Å or more of each crystal, k-points that span 38 Å or more, a Gaussian smearing of 0.1 eV and no search for lower electronic states. Each crystal's potential comes from a bulk run of its own. The plane waves fade out smoothly around 570 eV in r²SCAN, 330 eV in PBEsol, 570 eV in LAK and 330 eV in PBEsol+SOC. The conductance per area, G, is averaged over the electrons' energies at 300 K, with the atoms at rest, and is summed over 244 inequivalent k-points in r²SCAN, on a fixed mesh of 22×22. With G₁ and G₂ the perfect crystals' ballistic conductances, the specific resistance is 1/G − (1/G₁ + 1/G₂)/2, a formula that takes the arriving electrons' directions to be randomised. 1 fΩ m² is 10⁻¹⁵ Ω m².", "adhesion": "The work of adhesion parts two materials. A bare lead is left with a perfect, pure face, for which any atoms come from or go to its bulk. Each half keeps the stack's plane lattice, and was shaken and relaxed by r²SCAN, with no search for reconstructions. The energies are single points with 84 k-points and 0.15 eV of smearing, extrapolated to none, each with a search for lower electronic states, which tries other magnetic orders in r²SCAN only. PBEsol and RPBE use r²SCAN's structures, scaled evenly to their own mean volume of the two leads."}, "checks_and_errors": {"resistance": "This method missed its lab check. On sharp joins of 27 pairs of elemental metals, the main method differed from the resistances measured in cold, mostly sputtered multilayers by a factor of 1.8 on average, with 16 too high, and several off by over threefold. A magnet counted by a quarter of the sum of its two spins' resistances. Without the 4 pairs that mix most in those samples the mean factor was 1.6. Where two pairs' measurements differ by over 75%, it ordered them rightly 83% of the time. Through a layer of h-BN it was many orders of magnitude under the one measurement, whose transferred sheet may not have been in clean contact. We found no usable measurement for a conducting liner, a residue or a compound's join. As a second code, SIESTA with TBtrans repeated 88 of our smaller junctions in PBEsol, on the same structures and by the same formula. Of those, 53 had a liner or residue, and 81 were drawn at random. It gave no result on 2 more. It hadn't finished 2 more. Our DFT code's whole resistance differed from SIESTA's by a median 1.9%, and by at most 17%.", "adhesion": "Works of adhesion missed our lab check, on 12 similar pairs, nearly all with Cu. Clean cells at 0 K differed from the measurements, most of which were made hot, by 99% of their size on average (10 too high).", "our_tests_of_these_stacks": "In 12 stacks, longer leads with refined k-points moved the resistance by under 4%, but by 9% through graphene. In eight, denser k-points moved the work by under 1%. Relaxing 4 Å more of each lead moved the work by up to 3%, and the resistance by up to 4% in six joins and by 5, 9 and 21% through three crystalline films. In 12 joins drawn at random, a search of twice the effort from another seed found a form over 0.01 J/m² lower once, by 0.02 J/m². Another orientation can change both values far more. ", "limits": "A real join is often rough, mixed or contaminated. A small repeat has no widely spaced misfit dislocations, and fixes the crystals' orientation and strain."}, "layers_in_r²SCAN": {"lower Ir": {"crystal": "fcc", "surface_cells": 3, "principal_strains_in_the_plane_percent": [0.9, 0.9], "strain_along_the_normal_percent": -0.5}, "upper NbSi2": {"crystal": "C40", "surface_cells": 1, "principal_strains_in_the_plane_percent": [-0.9, -0.9], "strain_along_the_normal_percent": 0.3, "least_angle_between_its_closest_rows_and_those_of_the_crystal_below_deg": 0}, "atoms_added_to_the_lower_and_the_upper_lead's_perfect_face": [0, 0]}, "resistance": {"by_method": {"r²SCAN": {"specific_resistance_fOhm_m2": 2.31, "conductance_per_fOhm_m2": 0.249, "perfect_crystal's_ballistic_conductance_per_fOhm_m2": {"lower Ir": 1.88, "upper NbSi2": 0.347}, "percent_of_channels_reflected": {"lower Ir": 86.8, "upper NbSi2": 28.3}, "percent_that_must_reflect_for_want_of_a_channel_at_the_same_wavevector_of_this_cell": {"lower Ir": 81.0, "upper NbSi2": 0.0}, "change_in_the_resistance_on_every_other_k_point_percent": 4.9}, "PBEsol": {"specific_resistance_fOhm_m2": 2.22, "conductance_per_fOhm_m2": 0.2578, "perfect_crystal's_ballistic_conductance_per_fOhm_m2": {"lower Ir": 1.9, "upper NbSi2": 0.359}, "percent_of_channels_reflected": {"lower Ir": 86.4, "upper NbSi2": 28.3}, "percent_that_must_reflect_for_want_of_a_channel_at_the_same_wavevector_of_this_cell": {"lower Ir": 81.0, "upper NbSi2": 0.0}, "change_in_the_resistance_on_every_other_k_point_percent": 3.5}, "LAK": {"specific_resistance_fOhm_m2": 2.4, "conductance_per_fOhm_m2": 0.2411, "perfect_crystal's_ballistic_conductance_per_fOhm_m2": {"lower Ir": 1.84, "upper NbSi2": 0.34}, "percent_of_channels_reflected": {"lower Ir": 86.9, "upper NbSi2": 29.1}, "percent_that_must_reflect_for_want_of_a_channel_at_the_same_wavevector_of_this_cell": {"lower Ir": 81.0, "upper NbSi2": 0.0}, "change_in_the_resistance_on_every_other_k_point_percent": 4.4}, "PBEsol+SOC": {"specific_resistance_fOhm_m2": 2.27, "conductance_per_fOhm_m2": 0.2534, "perfect_crystal's_ballistic_conductance_per_fOhm_m2": {"lower Ir": 1.78, "upper NbSi2": 0.359}, "percent_of_channels_reflected": {"lower Ir": 85.8, "upper NbSi2": 29.4}, "percent_that_must_reflect_for_want_of_a_channel_at_the_same_wavevector_of_this_cell": {"lower Ir": 80.0, "upper NbSi2": 0.0}, "change_in_the_resistance_on_every_other_k_point_percent": 3.6}}, "range_across_methods_as_percent_of_their_mean": 7.8, "what_it_adds_to_a_via_of_10_by_10_nm_in_r²SCAN_ohm": 23.1, "specific_resistance_if_the_join_scattered_every_electron_at_random_from_r²SCAN's_leads_fOhm_m2": 1.7}, "adhesion": {"lower Ir | upper NbSi2": {"work_of_adhesion_J_m2": {"r²SCAN": 5.2, "PBEsol": 5.4, "RPBE": 4.44}, "work_functions_of_the_parted_faces_in_r²SCAN_eV": {"lower half": 5.55, "upper half": 4.01}}}, "with_copper_for_comparison": {"Cu(111) | Ir(111)": {"specific_resistance_fOhm_m2": {"r²SCAN": 0.486, "PBEsol": 0.488, "LAK": 0.503, "PBEsol+SOC": 0.496}, "work_of_adhesion_J_m2": {"r²SCAN": 3.39, "PBEsol": 3.57, "RPBE": 2.62}}, "Cu(111) | NbSi2(0001)": {"specific_resistance_fOhm_m2": {"r²SCAN": 5.0, "PBEsol": 4.73, "LAK": 5.19}, "work_of_adhesion_J_m2": {"r²SCAN": 3.26, "PBEsol": 3.48, "RPBE": 2.56}}}, "bonds_and_charges_in_r²SCAN": {"lower Ir | upper NbSi2": {"spacing_of_the_two_first_layers_A": 2.12, "their_ranges_of_heights_A": [0.36, 0.07], "pairs_of_the_two_materials": {"Ir-Si": {"shortest_A": 2.36, "within_3.02_A": {"per_nm2": 20.5, "mean_A": 2.46}}, "Ir-Nb": {"shortest_A": 2.68, "within_3.43_A": {"per_nm2": 20.5, "mean_A": 2.87}}}, "atoms_at_the_interface": {"lower Ir": {"Ir": {"atoms": 3, "mean_bader_charge_e": -0.52}}, "upper NbSi2": {"Nb": {"atoms": 1, "mean_bader_charge_e": 1.11}, "Si": {"atoms": 2, "mean_bader_charge_e": 0.24}}}}, "the leads' deeper relaxed planes": {"lower Ir": {"Ir": {"atoms": 6, "mean_bader_charge_e": 0.0}}, "upper NbSi2": {"Nb": {"atoms": 2, "mean_bader_charge_e": 0.89}, "Si": {"atoms": 4, "mean_bader_charge_e": -0.45}}}, "net_bader_charge_e_per_nm2": {"lower Ir": -8.1, "upper NbSi2": 8.1}}, "structure": {"about": "The relaxed slab. Its first 6 atoms and its next 6 are perfect crystal, which the lower and the upper lead continue.", "cell_A": [[4.7518, 0.0, 0.0], [-2.3759, 4.1151, 0.0], [0.0, 0.0, 33.0]], "atoms_A": [["Ir", -0.792, 1.372, 8.71], ["Ir", 1.584, 0.0, 8.71], ["Ir", 1.584, 2.743, 8.71], ["Ir", -1.584, 2.743, 6.5], ["Ir", 0.792, 1.372, 6.5], ["Ir", 3.168, 0.0, 6.5], ["Nb", -2.012, 3.479, 24.15], ["Si", 2.685, 0.767, 24.15], ["Si", 0.419, 2.076, 24.15], ["Nb", 0.364, 3.479, 26.351], ["Si", 2.685, 2.076, 26.351], ["Si", 0.419, 0.767, 26.351], ["Ir", 3.928, 1.408, 15.64], ["Ir", 1.575, 0.05, 15.282], ["Ir", 1.54, 2.767, 15.281], ["Ir", -1.576, 2.725, 13.117], ["Ir", 0.773, 1.356, 13.087], ["Ir", 3.189, 0.008, 13.098], ["Ir", -2.372, 4.107, 10.885], ["Ir", 0.002, 2.746, 10.899], ["Ir", 2.372, 1.368, 10.907], ["Nb", -2.012, 3.479, 17.571], ["Si", 2.627, 0.744, 17.499], ["Si", 0.475, 2.094, 17.497], ["Nb", 0.365, 3.479, 19.722], ["Si", 2.691, 2.068, 19.751], ["Si", 0.413, 0.775, 19.749], ["Nb", -0.823, 1.421, 21.953], ["Si", 1.549, 2.739, 21.946], ["Si", 1.556, 0.104, 21.946]]}, "run_times": ["r²SCAN relaxation of a bulk crystal, in our DFT code (1 atoms): 6 s on 8 vCPUs (AMD EPYC).", "r²SCAN relaxation of a bulk crystal, in our DFT code (9 atoms): 47 s on 16 vCPUs (Intel Xeon).", "r²SCAN relaxation of the bulk crystals on their common plane lattice, in our DFT code (9 atoms): 74 s on 16 vCPUs (Intel Xeon).", "search for the stack's forms with the learned potentials PET-MAD-XS and PET-MAD, 2 runs (30 atoms): 160 to 207 s each on 16 vCPUs (AMD EPYC).", "r²SCAN relaxation of the stack, in our DFT code, 4 runs (30 atoms): 136 to 970 s each on 16 vCPUs (Intel Xeon).", "r²SCAN single point, in our DFT code, 3 runs (15 to 30 atoms): 315 to 589 s each on 16 vCPUs (AMD EPYC, Intel Xeon).", "r²SCAN relaxation of one of the parted halves, in our DFT code, 2 runs (15 atoms): 33 to 89 s each on 16 vCPUs (Intel Xeon).", "PBEsol relaxation of a bulk crystal, in our DFT code (1 atoms): 5 s on 8 vCPUs (AMD EPYC).", "PBEsol relaxation of a bulk crystal, in our DFT code (9 atoms): 22 s on 16 vCPUs (AMD EPYC).", "PBEsol single point, in our DFT code, 3 runs (15 to 30 atoms): 131 to 480 s each on 16 vCPUs (AMD EPYC, Intel Xeon).", "RPBE relaxation of a bulk crystal, in our DFT code (1 atoms): 5 s on 8 vCPUs (AMD EPYC).", "RPBE relaxation of a bulk crystal, in our DFT code (9 atoms): 23 s on 16 vCPUs (AMD EPYC).", "RPBE single point, in our DFT code, 3 runs (15 to 30 atoms): 146 to 260 s each on 16 vCPUs (AMD EPYC, Intel Xeon).", "r²SCAN transmission in our DFT code (72 atoms): 429 s on 16 vCPUs (AMD EPYC).", "PBEsol transmission in our DFT code (72 atoms): 391 s on 16 vCPUs (Intel Xeon).", "LAK transmission in our DFT code (72 atoms): 563 s on 16 vCPUs (AMD EPYC).", "PBEsol+SOC transmission in our DFT code (72 atoms): 2,079 s on 32 vCPUs (Intel Xeon)."]}